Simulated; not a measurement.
{"formula": "KLiI2", "space_group": "Cmcm", "property": "orbital make-up of the electronic states", "method": {"name": "r²SCAN+rVV10, with Löwdin's projections of the states", "program": "our DFT code", "known_error": "In our tests on 61 crystals, our DFT code and VASP agreed within 0.05 eV on a centre and 1 point on a share nine times in ten, but another choice of orbitals often changes a share by 10 to 60% of itself, and typically moves a centre by 0.1 eV, or by 0.3 for an early metal's d and 0.7 for a metal's p."}, "notes": ["Our DFT code projects the states on free atoms' orbitals, made orthogonal by Löwdin's method, and our own script averages over energy, so counts and shares are approximate.", "A shell's centre is the mean energy of the middle 80% of its filled states, over all its element's atoms, and its marks are the means around their 10% and 90% points. Its count includes its share of the bonds, so a formally empty shell has one too.", "Energies are from the valence-band top, and states are counted down to −17 eV. A shell may have gaps between its marks, so its centre is a mean and needn't be a level. Weight in a distant band can pull a mark far out, and the centre too.", "The shares of the highest filled and the lowest empty state are means over any states that are degenerate with them. Those within 0.3 eV can differ, since a flatter band nearby can outweigh that state.", "These states are calculated without spin–orbit coupling, which would split I 5p.", "The remaining notes are on the crystal's structure and ground state.", "The gap of a halide in r²SCAN+rVV10 is typically 25 to 35% too narrow, by our tests.", "With spin–orbit coupling a gap in r²SCAN+rVV10 is usually too narrow, so it needn't be nearer the real one than the gap without."], "caution": "Some of these results are doubtful; see the notes after them.", "structure": {"cell": {"a": 4.601, "b": 15.498, "c": 8.183}, "sites": [["K", "4c", 0, 0.3839, 0.25], ["Li", "4c", 0, 0.1184, 0.25], ["I", "4a", 0, 0, 0], ["I", "4c", 0, 0.7135, 0.25]], "relaxed_in": "r²SCAN+rVV10", "starting_structure": "a calculated one, made by putting other elements into a structure from the Materials Project or the Crystallography Open Database and relaxing it with the learned potential PET-OMat"}, "values": {"filled_shells": {"K 3p": {"electrons_per_atom": 6.0, "centre_eV": -12.73, "lower_mark_eV": -12.8, "upper_mark_eV": -12.7}, "I 5p": {"electrons_per_atom": 5.7, "centre_eV": -1.07, "lower_mark_eV": -2.0, "upper_mark_eV": -0.4}}, "shares_within_0.3_eV_of_the_valence_band_top_percent": {"I 5p": 99, "the rest": 1}, "shares_within_0.3_eV_of_the_conduction_band_bottom_percent": {"I 5p": 2, "the rest": 98}, "shares_of_the_highest_filled_state_percent": {"I 5p": 100}, "shares_of_the_lowest_empty_state_percent": {"the rest": 100}}, "ground_state": {"method": "r²SCAN+rVV10", "program": "our DFT code", "energy_above_hull_meV_per_atom": 13, "magnetic_order": "none"}, "notes_on_the_results": {"notes": ["The highest energy at which K 3p holds most of the states is −12.63 eV, and the next band begins 1.10 eV above that.", "The rest of the states lies in shells that aren't named, such as most elements' outer s, or in no orbital, as between the atoms. At the conduction-band bottom it is so large that the named shells are a poor description. Most metals' empty p shells aren't projected on, so their neighbours' counts and shares take in part of that weight."]}, "run_times": {"this_property": ["Our DFT code, r²SCAN+rVV10 single point with density of states (8 atoms, 108 k-points, 1,183-point k-mesh for the density of states): 26 s on 16 vCPUs (Intel Xeon)."]}}